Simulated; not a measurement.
{"formula": "LiTiF4", "space_group": "Cmmm", "property": "refractive index and optical absorption", "method": {"name": "r²SCAN+U by independent particles, moved to HSE06's gap, without excitons, local fields, phonons or spin–orbit coupling", "program": "dft", "known_error": "We have no test on magnets, and in our tests on 54 other crystals with direct gaps over 1.2 eV, it missed the refractive index measured below the gap by 3% on average."}, "notes": ["In a magnet one shift for all transitions is crude, and those within an ion's own shell, which colour many such crystals, are missing.", "The onsets share the error of HSE06's gap. In our tests on 44 magnetic insulators of 3d metals, HSE06 missed the measured gap, mostly an edge of absorption, by 0.7 eV on average, and was usually too wide.", "The remaining notes are on the crystal's structure and ground state.", "In our tests on five chlorides and bromides, the gap in r²SCAN with a U was up to 1.5 eV too narrow. We have tested no fluoride, whose gap may be several eV too narrow.", "r²SCAN+U can choose the wrong magnetic order, or give one to a crystal that really has none.", "A U can give moments to a compound with one d electron that really has none, as it does the metal SrVO₃, and VO₂, whose ions really pair."], "caution": "Some of these results are doubtful; see the notes after them.", "values": {"refractive_index_at_long_wavelengths": 1.52, "electronic_permittivity": 2.3, "refractive_index_at_589_nm": 1.53, "refractive_index_at_589_nm_by_polarisation": {"along a": 1.58, "along b": 1.48, "along c": 1.53}, "birefringence_at_long_wavelengths": 0.101, "birefringence_at_589_nm": 0.107, "abbe_number": 65, "onset_of_direct_absorption_at_1_per_μm_eV": 5.34, "onset_above_band_gap_eV": 1.64, "onset_of_direct_absorption_at_10_per_μm_eV": 8.01, "direct_absorption_at_589_nm_per_μm": 0, "efficiency_of_an_ideal_solar_cell_0.5_μm_thick_by_direct_absorption_percent": 0.0}, "structure": {"cell": {"a": 6.452, "b": 6.55, "c": 3.157}, "sites": [["Li", "2a", 0, 0, 0], ["Ti", "2c", 0.5, 0, 0.5], ["F", "4h", 0.2064, 0, 0.5], ["F", "4i", 0, 0.3034, 0]], "relaxed_in": "r²SCAN+U (U = 1.4 eV on Ti)", "starting_structure": "a calculated one, made by putting other elements into a structure from the Materials Project or the Crystallography Open Database and relaxing it with the learned potential PET-OMat"}, "ground_state": {"method": "r²SCAN+U", "program": "dft", "energy_above_hull_meV_per_atom": 0, "magnetic_order": "antiferromagnetic", "kind_of_order_is_decided_in_this_method": false}, "notes_on_the_results": {"notes": ["Every transition is moved up by 1.29 eV, which makes the least direct gap 3.71 eV, as in HSE06. That is also its band gap, to within 0.02 eV.", "The transition across r²SCAN+U's least direct gap is forbidden or nearly so: its Kane energy 2|p|²/m is under 0.01 eV. No transition at that point up to 3.0 eV higher has a mean Kane energy of 1 eV.", "Direct absorption that is under 1 per μm, but can still matter in a thick piece, begins at the least direct gap of 3.71 eV.", "Some polarisation reaches 1 per μm at 5.28 eV, but from 6.74 to 7.82 eV none does, and only at 7.90 eV do they all. By axis, it is first reached at 7.90 eV along a, 7.82 eV along b and 5.28 eV along c. In between, the strongest absorption falls back to 0.00 per μm, at 6.89 eV.", "Up to 11 eV, the mean ε₂, smoothed by 0.1 eV, has peaks of 0.19 at 5.4 eV, 0.19 at 6.6 eV, 2.3 at 8.3 eV and 2.2 at 8.9 eV.", "A weaker band lies below the main absorption, and the onset at 1 per μm may be either's."]}, "run_times": {"this_property": ["HSE06 single point (12 atoms, 4×4×4 k-mesh, spin-polarised): 32 s on 16 vCPUs (Intel Xeon).", "r²SCAN+U single point with independent-particle optics (12 atoms, 256 k-points, 85 bands, k·p interpolation between the k-points, spin-polarised): 2.2 min on 4 vCPUs (Intel Xeon).", "r²SCAN+U single point with independent-particle optics (12 atoms, 256 k-points, 1 k-point for the optics, 27 empty bands, spin-polarised): 71 s on 4 vCPUs (Intel Xeon).", "Together these used 22 vCPU-minutes."]}}